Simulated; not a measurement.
{"formula": "MnAgZn6", "space_group": "P4/mmm", "property": "relaxed structure and formation energy", "method": {"name": "r²SCAN", "program": "dft", "known_error": "On magnetic metals in our tests, it missed measured formation enthalpies by 0.08 eV per atom and volumes by 2% on average. Its competing phases and elements may have used any of our builds. Put on one zero, their energies agreed within 0.13 meV per atom in nine of ten, but about one magnetic run in fifty ended in another state."}, "notes": ["A learned potential took the relaxation's first steps, and DFT finished it. No distortion of lower symmetry was looked for, except any that an order of spins or orbitals brings, so the crystal may be unstable against one.", "The hull is built from a list of measured and predicted phases of these elements, in the same method. Most of those were relaxed by a learned potential and then loosely by DFT, which in a few left the potential's cell as it was.", "In our tests the cohesive energies of 22 transition metals missed by 0.4 eV per atom on average, and a compound carries its elements' errors in proportion.", "The states at the Fermi level are averaged over about 0.1 eV.", "A label such as Zn1 counts that element's sites, in the structure's order.", "The formation energy is relative to antiferromagnetic δ-Mn (lower in r²SCAN than its usual form), fcc Ag and hcp Zn.", "Our list of phases has no other structure of this formula, so none was compared.", "r²SCAN can give a metal moments that are too large, or that the real one lacks, and can choose the wrong order."], "values": {"formation_energy_eV_per_atom": -0.042, "energy_above_hull_meV_per_atom": 28, "cohesive_energy_eV_per_atom": 1.91, "band_gap_eV": 0.0, "states_at_fermi_level_per_eV_per_atom": 0.28, "unenhanced_sommerfeld_coefficient_mJ_per_K2_per_mol_of_atoms": 0.66, "density_g_per_cm3": 8.02, "volume_Å3_per_atom": 14.36, "magnetic_order": "ferromagnetic", "kind_of_order_is_decided_in_this_method": true, "net_moment_μB_per_formula_unit": 3.48, "dimensions_of_bonding": 3, "is_polar": false, "nearest_neighbours_Å": {"Mn–Zn": 2.66, "Zn–Zn": 2.66, "Ag–Zn": 2.73}, "neighbours": {"Mn": "12 Zn (8 at 2.66 and 4 at 2.81 Å) [cuboctahedron]", "Ag": "12 Zn (8 at 2.73 and 4 at 2.81 Å) [cuboctahedron]", "Zn1": "8 Zn at 2.66 Å and 4 Mn at 2.81 Å [cuboctahedron]", "Zn2": "8 Zn at 2.73 Å and 4 Ag at 2.81 Å [cuboctahedron]", "Zn3": "2 Mn at 2.66 Å, 8 Zn (2 at 2.66, 2 at 2.73 and 4 at 2.81 Å) and 2 Ag at 2.73 Å [cuboctahedron]"}, "shortest_distances_of_other_pairs_Å": {"Mn–Ag": 3.64, "Mn–Mn": 3.97, "Ag–Ag": 3.97}, "lowest_mixture_of_other_formulas": [{"formula": "MnZn3", "space_group": "Pm-3m", "share_of_atoms": 0.5, "formation_energy_eV_per_atom": -0.101, "structure_is_from": "the Materials Project"}, {"formula": "AgZn2", "space_group": "Fd-3m", "share_of_atoms": 0.25, "formation_energy_eV_per_atom": -0.048, "structure_is_by_analogy": true}, {"formula": "AgZn5", "space_group": "P-62m", "share_of_atoms": 0.25, "formation_energy_eV_per_atom": -0.032, "structure_is_from": "OQMD"}], "energy_above_that_mixture_meV_per_atom": 28}, "structure": {"cell": {"a": 3.972, "c": 7.282}, "sites": [["Mn", "1a", 0, 0, 0], ["Ag", "1b", 0, 0, 0.5], ["Zn", "1c", 0.5, 0.5, 0], ["Zn", "1d", 0.5, 0.5, 0.5], ["Zn", "4i", 0, 0.5, 0.2432]], "relaxed_in": "r²SCAN", "before_relaxation": {"source": "a calculated one from the Alexandria database", "space_group": "P4/mmm", "cell": {"a": 4.007, "c": 7.358}, "sites": [["Mn", "1a", 0, 0, 0], ["Ag", "1b", 0, 0, 0.5], ["Zn", "1c", 0.5, 0.5, 0], ["Zn", "1d", 0.5, 0.5, 0.5], ["Zn", "4i", 0, 0.5, 0.2382]]}}, "run_times": {"relaxation_and_ground_state": ["The learned potential PET-OMat, first guess at the structure, which DFT may not use (8 atoms): 8 s on 4 vCPUs (AMD EPYC).", "r²SCAN single point, 10 runs (spin-polarised): from 10 s (8 atoms, 72 k-points) to 30 s (8 atoms, 810 k-points) on 4 vCPUs (AMD EPYC), summing to 3.2 min.", "r²SCAN single point, 4 runs (spin-polarised): from 12 s (16 atoms, 192 k-points, light settings) to 19 s (32 atoms, 98 k-points, light settings) on 16 vCPUs (AMD EPYC), summing to 56 s.", "r²SCAN relaxation, 3 runs (spin-polarised): from 15 s (16 atoms, 245 k-points, 6 steps) to 26 s (16 atoms, 392 k-points, 7 steps) on 16 vCPUs (AMD EPYC), summing to 59 s.", "r²SCAN relaxation, 2 runs (16 atoms, spin-polarised, 7 steps): 7.5 min (245 k-points) and 11 min (392 k-points) on 16 vCPUs (AMD EPYC).", "r²SCAN single point, 2 runs (16 atoms, 392 k-points, spin-polarised): 2.1 min each on 16 vCPUs (AMD EPYC).", "r²SCAN single point with band energies (8 atoms, 784 k-points, bands at 175 k-points, spin-polarised): 11 s on 16 vCPUs (AMD EPYC).", "Together these used 6.8 vCPU-hours."]}}